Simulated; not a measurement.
{"formula": "LiLuW2O8", "space_group": "P2/c", "property": "band gap under pressure", "method": {"name": "r²SCAN, from cells of slightly less and more volume with the shape and atoms relaxed, at 0 K", "program": "our DFT code", "known_error": "In our tests of r²SCAN on nine mostly stiff crystals without moments, the gap's dE/d ln V was on average 1.0 eV from the measured one and its dE/dP 7 meV per GPa, though a soft crystal's error per GPa can be many times that."}, "notes": ["The slopes leave out spin–orbit coupling, which can change them.", "The remaining notes are on the crystal's structure and ground state.", "In a wide-gap oxide of Ti, V, Nb, Ta, Mo or W, the gap in r²SCAN is typically 0 to 15% below the measured edge of absorption, by our tests."], "caution": "Some of these results are doubtful; see the notes after them.", "values": {"gap_slope_with_pressure_meV_per_GPa": -4.5, "gap_slope_with_log_volume_eV": 0.45, "least_direct_gap_slope_with_log_volume_eV": -0.46, "hydrostatic_bulk_modulus_GPa": 101}, "structure": {"cell": {"a": 4.96, "b": 5.863, "c": 10.825, "beta": 115.05}, "sites": [["Li", "2e", 0, 0.2271, 0.25], ["Lu", "2f", 0.5, 0.8178, 0.25], ["W", "4g", 0.2654, 0.32, 0.0153], ["O", "4g", 0.1575, 0.3934, 0.5983], ["O", "4g", 0.2283, 0.1258, 0.1335], ["O", "4g", 0.2809, 0.136, 0.8865], ["O", "4g", 0.3446, 0.4056, 0.3885]], "relaxed_in": "r²SCAN", "starting_structure": "a calculated one from the Materials Project"}, "ground_state": {"method": "r²SCAN", "program": "our DFT code", "energy_above_hull_meV_per_atom": 0, "band_gap_eV": 4.02, "band_gap_with_spin_orbit_eV": 3.97, "magnetic_order": "none"}, "notes_on_the_results": {"notes": ["With 2% less and more volume (steps of 0.02 in ln V), and the shape and atoms relaxed, the pressure changes by +2.09 and −1.93 GPa, which is a bulk modulus of 101 GPa. Each 1% of volume changes a by 0.20%, b by 0.58% and c by 0.30%, and the angles too.", "The r²SCAN gap changes by −10 meV when squeezed and by +8 meV when stretched, so dE/d ln V is 0.45 eV and dE/dP is −4.5 meV per GPa.", "The least direct gap changes by +8 meV when squeezed and by −10 meV when stretched, so its dE/d ln V is −0.46 eV and its dE/dP is 4.6 meV per GPa.", "A slope of under 1 eV in the volume is within the method's error, so even its sign is unsure.", "The remaining notes are on the crystal's structure and ground state.", "An estimate puts this formula's other structure higher. It rests on a stored DFT result in VASP's r²SCAN, shifted by a fit to the scale of our DFT code's r²SCAN. Only the shift depends on a structure that a learned potential relaxed."]}, "run_times": {"this_property": ["Our DFT code, r²SCAN relaxation in a fixed cell, 7 runs (24 atoms, 140 k-points): from 16 s (4 steps) to 37 s (6 steps) on 16 vCPUs (AMD EPYC), summing to 3.1 min.", "Our DFT code, r²SCAN single point with band energies, 3 runs (24 atoms, 36 k-points): from 10 s to 12 s (both of those: bands at 62 k-points) on 16 vCPUs (AMD EPYC), summing to 32 s.", "Together these used 58 vCPU-minutes."]}}